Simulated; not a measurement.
{"material": "amorphous Ba₃₇Pb₂₃Te₄₀ oxide", "family": "optical oxide films and glasses", "design": {"base": "Pb", "second": "Te", "second_percent": 40, "third": "Ba", "third_percent": 37, "fourth": null, "fourth_percent": 0}, "nominal_atomic_percent": {"Ba": 15.42, "O": 58.33, "Pb": 9.58, "Te": 16.67}, "method": "One cell of this glass, which learned potentials quenched from the melt and DFT then relaxed. One cell's values scatter about the glass's. Springs kept the hot anions from pairing. So fast a quench leaves more disorder than a real glass has, and the composition may really crystallise or unmix. VASP then calculated the cells in r²SCAN+rVV10 at one k-point, without spin. A cell counts as relaxed if no force is over 0.15 eV/Å. A learned potential proposes how the ions follow a strain or a field, and directions in which it slides are pinned. That can leave one cell's modulus a fifth too high. The moduli are Voigt's averages, an upper bound. Neighbours are counted within 1.32 times the cation's usual distance to its three nearest anions, and their means are over the cations. The mean bond length averages each kind of bond's median. The formation energy is from the elements' crystals and molecules, whose runs had their own cutoff and k-meshes, with no correction. The electrons' responses are plain r²SCAN's. The spectrum is of independent electrons on a finer mesh, with the empty bands raised by HSE06's shift. Tauc's line is fitted where α is 30,000 to 200,000 per cm, and no gap is given where it ends well below the cells' lowest transitions. The index is at 633 nm, from ε∞ in a finite field, with that spectrum's dispersion.", "check_against_measurements": {"summary": "Against measurements on dense films and bulk glasses of oxides and oxynitrides, this method's mean error, and its root-mean-square error in a change, were: density 1% low and 5% (45 cases); Young's modulus 18% low and 21% (29 cases); index 1% high and 3% (34 cases); dielectric constant κ 3% low and 37% (76 cases); Tauc gap 13% low and 23% (31 cases, and 1 with no value). Over amorphous materials of all sorts, they were 1% high and 2% for 50 bond lengths, and 1% high and 13% for 53 coordination numbers. No formation energy or thermal conductivity was compared.", "properties": {"density": {"bar": "met", "least_change_taken_as_resolved": "12%"}, "Young's modulus": {"bar": "missed, with an error in a change of 21% (23% among films), against a bar of 11% and 64% for predicting no change", "least_change_taken_as_resolved": "26%"}, "refractive index": {"bar": "missed, with an error in a change of 4.1% among films, against a bar of 3.5% and 19% for predicting no change", "least_change_taken_as_resolved": "7%"}, "dielectric constant κ": {"bar": "missed, with an error in a change of 37% (45% among films), against a bar of 15% and 90% for predicting no change", "least_change_taken_as_resolved": "57%"}, "Tauc gap": {"bar": "missed, with an error in a change of 23%, against a bar of 9% and 39% for predicting no change", "least_change_taken_as_resolved": "26%"}, "mean bond length": {"bar": "missed, with an error in a change of 2.7% among films, against a bar of 2% and 22% for predicting no change", "least_change_taken_as_resolved": "4%"}, "mean coordination number": {"bar": "missed, with an error in a change of 13% (15% among films), against a bar of 10% and 69% for predicting no change", "least_change_taken_as_resolved": "17%"}}}, "atoms_in_the_cell": {"Ba": 16, "O": 60, "Pb": 10, "Te": 17}, "density_g_per_cm3": 5.506, "youngs_modulus_gpa": 30.376, "mean_coordination": 4.93, "mean_bond_length_angstrom": 2.457, "formation_energy_ev_per_atom": -1.861, "static_dielectric_constant": 11.772, "refractive_index": 1.928, "tauc_gap_ev": 3.496, "bulk_modulus_gpa": 24.489, "shear_modulus_gpa": 11.744, "electronic_dielectric_constant": 3.518, "hse06_gap_between_levels_at_gamma_ev": 3.48, "failures": [], "structure_from_the_learned_potential": {"cubic_cell_side_angstrom": 13.083, "positions_angstrom": {"Ba": [[2.302, 10.23, 11.719], [2.907, 0.42, 0.449], [7.577, 3.605, 10.093], [10.855, 0.013, 6.107], [2.953, 12.473, 7.309], [2.83, 8.505, 8.736], [3.185, 8.621, 4.617], [9.824, 9.679, 4.37], [6.54, 7.422, 11.236], [2.17, 4.723, 9.675], [7.26, 0.579, 12.925], [2.174, 5.07, 2.98], [6.397, 6.172, 3.135], [4.761, 3.905, 0.087], [1.063, 0.494, 4.171], [9.116, 6.282, 7.039]], "O": [[9.639, 5.265, 9.68], [9.185, 7.739, 11.069], [1.71, 7.242, 10.93], [11.096, 10.461, 6.633], [8.078, 4.192, 2.694], [8.93, 1.583, 1.733], [9.575, 3.655, 5.967], [5.344, 1.584, 1.452], [0.32, 1.518, 12.855], [3.814, 11.208, 9.337], [7.344, 10.882, 4.21], [4.933, 3.282, 9.254], [2.581, 10.805, 1.097], [3.006, 1.621, 8.759], [10.355, 1.088, 8.398], [0.574, 4.019, 11.556], [1.357, 6.384, 7.734], [1.218, 6.728, 4.916], [4.731, 9.236, 10.81], [5.485, 6.323, 0.242], [0.393, 3.248, 8.278], [7.143, 5.066, 5.614], [4.584, 3.933, 2.859], [1.192, 12.453, 11.396], [2.204, 9.972, 6.665], [10.864, 7.597, 8.701], [4.282, 6.341, 9.348], [7.817, 11.208, 1.445], [1.876, 10.926, 3.811], [8.237, 0.515, 5.777], [7.884, 8.569, 2.555], [5.086, 0.772, 6.632], [0.602, 12.52, 1.698], [5.797, 2.226, 11.518], [1.862, 6.496, 0.63], [7.282, 2.841, 7.398], [1.923, 1.74, 6.252], [3.11, 2.108, 11.35], [0.115, 9.776, 8.256], [6.962, 6.217, 8.67], [7.159, 9.815, 12.137], [0.382, 12.136, 6.475], [4.995, 7.726, 7.021], [8.568, 1.3, 10.611], [7.802, 3.493, 12.969], [11.973, 11.4, 3.476], [0.365, 8.866, 12.806], [5.752, 8.804, 4.308], [4.679, 11.944, 11.946], [11.374, 0.78, 10.954], [0.611, 3.317, 4.26], [11.622, 1.138, 3.606], [8.411, 8.43, 6.031], [3.166, 1.387, 3.084], [9.601, 12.335, 3.714], [12.183, 2.469, 6.155], [12.088, 5.295, 6.244], [2.112, 3.349, 0.852], [3.896, 6.953, 2.818], [9.19, 11.867, 12.193]], "Pb": [[11.445, 3.493, 4.208], [3.931, 7.735, 0.814], [6.604, 9.471, 6.334], [4.143, 2.692, 7.025], [7.558, 0.064, 3.749], [11.203, 3.305, 8.139], [11.031, 9.901, 8.747], [12.41, 12.482, 12.495], [1.035, 1.385, 10.275], [7.036, 0.503, 7.57]], "Te": [[11.033, 12.763, 2.56], [0.892, 3.335, 6.317], [10.563, 6.727, 10.384], [7.762, 3.282, 5.596], [5.311, 6.013, 7.806], [5.333, 10.997, 10.463], [0.367, 3.349, 0.198], [6.541, 9.835, 2.822], [8.69, 10.291, 13.078], [0.585, 7.059, 12.431], [9.892, 0.152, 9.997], [9.037, 3.421, 1.292], [0.273, 10.26, 6.386], [0.1, 6.831, 6.421], [4.535, 1.614, 10.158], [1.021, 10.695, 2.156], [4.875, 2.101, 3.198]]}}, "structure_relaxed_by_dft": {"cubic_cell_side_angstrom": 13.067, "positions_angstrom": {"Ba": [[2.376, 10.204, 11.739], [2.915, 0.437, 0.436], [7.565, 3.605, 10.092], [10.828, 0.05, 6.096], [2.967, 12.466, 7.26], [2.813, 8.513, 8.72], [3.172, 8.624, 4.601], [9.849, 9.674, 4.358], [6.53, 7.436, 11.234], [2.173, 4.717, 9.65], [7.207, 0.567, 12.9], [2.152, 5.034, 2.984], [6.333, 6.139, 3.146], [4.7, 3.906, 0.068], [1.048, 0.543, 4.148], [9.106, 6.256, 7.032]], "O": [[9.616, 5.28, 9.678], [9.17, 7.744, 11.053], [1.71, 7.199, 10.907], [11.09, 10.475, 6.613], [7.969, 4.066, 2.801], [8.873, 1.535, 1.789], [9.54, 3.627, 5.946], [5.303, 1.614, 1.424], [0.284, 1.507, 12.739], [3.861, 11.228, 9.302], [7.368, 10.821, 4.197], [4.921, 3.327, 9.257], [2.613, 10.82, 1.119], [3.03, 1.632, 8.715], [10.264, 1.086, 8.392], [0.604, 4.04, 11.573], [1.32, 6.416, 7.711], [1.163, 6.735, 4.898], [4.76, 9.259, 10.78], [5.474, 6.317, 0.263], [0.365, 3.228, 8.304], [7.108, 5.043, 5.633], [4.555, 3.933, 2.855], [1.245, 12.398, 11.389], [2.197, 9.967, 6.637], [10.828, 7.608, 8.688], [4.28, 6.358, 9.334], [7.882, 11.15, 1.434], [1.885, 10.951, 3.812], [8.22, 0.48, 5.784], [7.893, 8.505, 2.549], [5.096, 0.783, 6.538], [0.641, 12.548, 1.692], [5.779, 2.239, 11.498], [1.901, 6.343, 0.572], [7.283, 2.851, 7.416], [1.906, 1.74, 6.264], [3.096, 2.138, 11.305], [0.134, 9.806, 8.225], [6.952, 6.24, 8.643], [7.17, 9.855, 12.091], [0.383, 12.142, 6.452], [4.977, 7.696, 6.99], [8.665, 1.368, 10.712], [7.709, 3.459, 13.055], [11.957, 11.461, 3.456], [0.508, 8.798, 12.882], [5.758, 8.771, 4.265], [4.735, 11.95, 11.907], [11.428, 0.591, 10.813], [0.617, 3.335, 4.311], [11.576, 1.195, 3.575], [8.422, 8.408, 6.013], [3.219, 1.365, 3.155], [9.588, 12.343, 3.715], [12.16, 2.472, 6.175], [12.033, 5.304, 6.23], [2.079, 3.242, 0.889], [3.851, 6.941, 2.827], [9.199, 11.868, 12.146]], "Pb": [[11.424, 3.557, 4.254], [3.888, 7.703, 0.814], [6.605, 9.437, 6.301], [4.129, 2.689, 6.978], [7.523, 0.039, 3.757], [11.151, 3.282, 8.162], [11.027, 9.919, 8.726], [12.415, 12.391, 12.456], [1.017, 1.338, 10.234], [7.007, 0.513, 7.563]], "Te": [[10.986, 12.803, 2.55], [0.872, 3.318, 6.353], [10.547, 6.739, 10.364], [7.723, 3.266, 5.603], [5.303, 6.006, 7.801], [5.37, 11.007, 10.422], [0.358, 3.304, 0.19], [6.577, 9.787, 2.805], [8.719, 10.284, 13.015], [0.616, 7.006, 12.42], [9.825, 0.129, 9.977], [8.948, 3.375, 1.379], [0.277, 10.276, 6.36], [0.057, 6.842, 6.405], [4.525, 1.658, 10.127], [1.047, 10.735, 2.154], [4.907, 2.116, 3.186]]}}, "run_times": ["melt and quench on the learned potential PET-MAD-S 1.6 (with VASP's single points, to correct its pressure), 6 runs (99 to 103 atoms): 9,876 to 20,886 s each on 4 vCPUs (AMD EPYC).", "r²SCAN+rVV10 relaxation in VASP, 6 runs (99 to 103 atoms): 891 to 5,256 s each on 16 vCPUs (AMD EPYC, Intel Xeon).", "r²SCAN response to a field in VASP, 4 runs (99 to 103 atoms): 1,774 to 4,407 s each on 16 vCPUs (AMD EPYC, Intel Xeon).", "r²SCAN+rVV10 force constants in VASP, 4 runs (99 to 103 atoms): 548 to 1,411 s each on 16 vCPUs (AMD EPYC, Intel Xeon).", "r²SCAN+rVV10 elastic constants in VASP, 6 runs (99 to 103 atoms): 931 to 4,022 s each on 16 vCPUs (AMD EPYC, Intel Xeon).", "HSE06 levels in VASP, 4 runs (99 to 103 atoms): 317 to 628 s each on 16 vCPUs (AMD EPYC, Intel Xeon).", "r²SCAN optical spectrum in VASP, 4 runs (99 to 103 atoms): 808 to 1,559 s each on 16 vCPUs (AMD EPYC, Intel Xeon).", "r²SCAN response to a field in VASP (again, by damped steps, as the Born charges had missed their sum rule) (103 atoms): 3,589 s on 16 vCPUs (AMD EPYC)."]}